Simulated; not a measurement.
{"formula": "Cs2Cr(NO3)5", "space_group": "P3_221", "property": "a calculation that gave no result", "of": {"calculation": "magnetocrystalline anisotropy", "settings": {"functional": "r2SCAN", "self-consistent": false}}, "method": {"name": "magnetocrystalline anisotropy, for the crystal as relaxed in r²SCAN+U (U = 1 eV on Cr)", "program": "dft"}, "notes": ["The remaining notes are on the crystal's structure and ground state.", "In our tests on oxides, the gap in r²SCAN with a U missed measured ones by 0.5 eV on average, and was about as often too wide as too narrow.", "r²SCAN+U can choose the wrong magnetic order, or give one to a crystal that really has none."], "caution": "The crystal's structure or ground state is in some doubt; see the notes after the results.", "structure": {"cell": {"a": 11.135, "c": 10.034}, "sites": [["Cs", "3a", 0.2961, 0, "2/3"], ["Cs", "3b", 0.4625, 0, "1/6"], ["Cr", "3a", 0.6914, 0, "2/3"], ["N", "3a", 0.9114, 0, "2/3"], ["N", "6c", 0.0923, 0.7482, 0.057], ["N", "6c", 0.244, 0.6846, 0.4222], ["O", "3a", 0.0192, 0, "2/3"], ["O", "6c", 0.0313, 0.7019, 0.6349], ["O", "6c", 0.0886, 0.8921, 0.3976], ["O", "6c", 0.1101, 0.61, 0.4003], ["O", "6c", 0.1319, 0.771, 0.1821], ["O", "6c", 0.1881, 0.4865, 0.0906], ["O", "6c", 0.1829, 0.8063, 0.9729], ["O", "6c", 0.3053, 0.6208, 0.4399]], "relaxed_in": "r²SCAN+U (U = 1 eV on Cr)", "starting_structure": "a measured one from the Crystallography Open Database"}, "ground_state": {"method": "r²SCAN+U", "program": "dft", "energy_above_hull_meV_per_atom": 0, "magnetic_order": "ferromagnetic", "kind_of_order_is_decided_in_this_method": false}, "notes_on_the_results": {"notes": ["The anisotropy is not settled, since the spins' response to spin–orbit coupling comes out unstable. An unstable response may be the method's fault, or the calculated collinear order may be no minimum.", "The remaining notes are on the crystal's structure and ground state.", "The magnetic order is undecided, since the lowest states are too close to rank with confidence.", "The gap depends on the order: in r²SCAN+U and on the same k-points, another state, with opposed spins and no net moment, has a gap that is 0.06 eV wider."]}, "run_times": {"this_calculation": ["r²SCAN single point with force-theorem magnetic anisotropy, stopped by an error, 3 runs (69 atoms, 12 k-points, spin-polarised): 7.0 to 13 min each on 16 vCPUs (Intel Xeon), summing to 27 min."]}}